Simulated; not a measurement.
{"formula": "K2CuPu3O12", "space_group": "P-1", "property": "magnetic ground state among collinear orders", "method": {"name": "r²SCAN+U (U = 1 eV on Pu)", "program": "dft", "known_error": "Our tests don't give its error for the magnetic order of a compound of Np or Pu, and it can choose the wrong order, or give one to a crystal that really has none."}, "notes": ["The moments are spins alone, and a site's is that within a sphere whose radius is about 0.4 of its atom's shortest bond.", "A label such as Pu1 counts that element's sites, in the structure's order.", "The values with spin–orbit coupling rest on a further run, with no atom moved and the spins started along c. All the others leave it out. A small change in an actinide's spin doesn't show that the coupling matters little.", "The moments on plutonium are the spins alone, without the orbital moment, which opposes the spin and is usually as large or larger. The real moments on plutonium, and their order, may be quite different, or they may vanish.", "With a U, an order of the f orbitals can distort a crystal far more than it really does."], "caution": "Some of these results are doubtful; see the notes after them.", "values": {"magnetic_order": "ferromagnetic", "kind_of_order_is_decided_in_this_method": false, "net_moment_μB_per_formula_unit": 5.0, "magnetisation_T": 0.21, "site_moments_μB": {"Cu": 0.55, "Pu1": 1.12, "Pu3": 1.04, "Pu2": 1.95, "O2": -0.09, "O4": -0.06, "O6": -0.06, "O5": -0.11, "O1": -0.14}, "with_spin_orbit": {"sizes_of_spin_moments_μB": {"Cu": 0.55, "Pu": {"from": 0.98, "to": 1.78}}, "net_spin_moment_μB_per_formula_unit": 4.77}, "without_it_on_the_same_k_points": {"sizes_of_spin_moments_μB": {"Cu": 0.55, "Pu": {"from": 1.04, "to": 1.95}}, "net_spin_moment_μB_per_formula_unit": 5.0}, "list_of_orders": [{"order": "parallel spins", "energy_meV_per_magnetic_atom": 0}, {"order": "spins opposed in half of the Cu–Pu3 pairs at 3.31 Å, none of the Cu–Pu2 pairs at 3.58 Å, none of the Cu–Pu1 pairs at 3.59 Å and half of the Pu1–Pu3 pairs at 3.97 Å", "energy_meV_per_magnetic_atom": 0.6}, {"order": "spins opposed in all of the Cu–Pu3 pairs at 3.31 Å, none of the Cu–Pu2 pairs at 3.58 Å, none of the Cu–Pu1 pairs at 3.59 Å and all of the Pu1–Pu3 pairs at 3.97 Å", "energy_meV_per_magnetic_atom": 0.7}, {"order": "spins opposed in none of the Cu–Pu3 pairs at 3.31 Å, all of the Cu–Pu2 pairs at 3.58 Å, all of the Cu–Pu1 pairs at 3.59 Å and all of the Pu1–Pu3 pairs at 3.97 Å", "energy_meV_per_magnetic_atom": 28}]}, "structure": {"cell": {"a": 6.629, "b": 7.165, "c": 7.182, "alpha": 63.42, "beta": 70, "gamma": 65.94}, "sites": [["K", "2i", 0.3679, 0.4006, 0.3484], ["Cu", "1a", 0, 0, 0], ["Pu", "1b", 0, 0, 0.5], ["Pu", "1c", 0, 0.5, 0], ["Pu", "1d", 0.5, 0, 0], ["O", "2i", 0.0689, 0.6558, 0.6665], ["O", "2i", 0.0949, 0.6956, 0.0307], ["O", "2i", 0.1681, 0.9289, 0.2061], ["O", "2i", 0.2608, 0.9829, 0.5305], ["O", "2i", 0.3664, 0.3005, 0.0143], ["O", "2i", 0.3705, 0.1081, 0.7773]], "relaxed_in": "r²SCAN+U (U = 1 eV on Pu)", "starting_structure": "a calculated one from the Alexandria database"}, "ground_state": {"method": "r²SCAN+U", "program": "dft", "energy_above_hull_meV_per_atom": 108}, "notes_on_the_results": {"notes": ["By their coarse meshes of k-points, the list's energies can be several meV off.", "The crystal's relaxation began in space group R-3m with 18 atoms in the primitive cell, and didn't keep that symmetry.", "The magnetic order is undecided, since the lowest states are too close to rank with confidence. One of them has opposed spins and no net moment, and the values are for another. The pairs that O bridges at over 140° are Cu–O–Pu at 3.58 Å (141°).", "This is the lowest state found from 38 collinear starts. The list's distances and energies, per Cu or Pu atom, are from rougher runs with fewer k-points, on the structure relaxed from parallel spins. With the full k-points, and relaxed only where that promised a gain, the best other state lies 0.6 meV per Cu or Pu atom higher. The gap depends on the order: in r²SCAN+U and on the same k-points, another state, with opposed spins and no net moment, has a gap that is 0.10 eV wider. The list leaves out further states, from +6.6 up.", "The electrons with a U may settle in several states, and this is the lowest that a search found in this cell. The orbitals with a U have less symmetry than the starting structure, and the atoms were free to follow.", "The crystal has moments on Cu, which has no U, and in our tests on such compounds the gap in r²SCAN+U was typically a third of HSE06's."]}}